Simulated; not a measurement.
{"film": "organosilicate glass (SiCOH) with CH₂ as a quarter of its bridges", "guest": "Hf", "charge": "0", "method": "Plane-wave PAW DFT in our DFT code, at Γ, in fixed periodic cells with one added atom of the guest. Many starts were proposed by a learned potential, and r²SCAN found every structure here, with a cutoff of 330 eV, coarse grids and a held total spin. Energies are single points at those structures, with a free spin and the program's search for lower electronic states, in r²SCAN, r²SCAN+rVV10 and PBEsol at 570 eV, and in HSE06 and DD-PBE0 at 510 eV. (The cutoffs are smooth, and the program's warnings quote their upper ends, 10% higher.) Another method may prefer another site, spin or path than r²SCAN's. DD-PBE0 is PBE0 with 1/ε∞ of exact exchange, here 0.44. A full shell with a wide gap was tested for a magnetic state only in r²SCAN. There is no spin–orbit coupling, and no thermal or zero-point term. A cell's highest filled and lowest empty Kohn–Sham levels are given where they lie at the guest, shifted for its images, which can put them outside the gap.", "cells": "The film is modelled by 5 periodic cells, with no surface, which were chosen from 12 for a low energy and a wide gap. Each was built from chosen groups, with no dangling bond, by Wooten, Winer and Weaire's bond switching on our own rough springs, at a chosen 1.75 g/cm³, so its chemistry is assumed, and a deposited film has more defects. The learned potential PET-MAD-S 1.6 then relaxed each, with or without a brief anneal, and kept whichever of 50 or more local disturbances lowered it, and r²SCAN+rVV10 relaxed it to zero stress. This record uses 3 of them.", "check_against_measurements": "This film and charge haven't been checked. In the method's main check, which it missed, singly charged ions' barriers in SiO₂ and As₂Se₃ were about a quarter too low. Six looser comparisons were from 56% too low to 31% too high, and four disputed or doubtful measurements were missed by factors of 2 to 9.", "known_errors": "Cells' barriers scatter by a median 21% of their mean. A missed chain leaves a barrier too high, and a missed site too low. Searched twice as hard from another seed, 11 barriers under 2.8 eV moved by a mean of 7% (37% at worst). Higher ones are usually too high: 11 moved by a mean of 12% (39% at worst), mostly downwards. The RPA, at r²SCAN's structures, differed from 113 full shells' barriers by a mean of 4%, and VASP's r²SCAN from 14 barriers by 1%. In cells four times as large, 9 barriers at charge +1 moved by a mean of 1.4%, and 3 other saddles weren't found again. Real films have rarer and deeper traps, and other defects, than a few small cells do.", "film_alone": {"atoms_in_a_cell": {"Si": 32, "C": 16, "O": 48, "H": 32}, "density_g_per_cm3": 1.85, "r²SCAN_permittivity_at_Γ_as_a_median_of_three_cells": {"static": 3.51, "optical": 2.25}, "gap_at_Γ_eV": {"r²SCAN": 5.6, "r²SCAN+rVV10": 5.43, "PBEsol": 5.04, "HSE06": 6.34, "DD-PBE0": 8.67}}, "definitions": "A cell's barrier is the highest top on the lowest chain of hops found that takes the guest from its lowest site to a site at least 10 Å away, and counts from the lowest site. The search, in r²SCAN, pulled the guest from the low sites in many directions, ran elastic bands between some of them, converged the saddles that mattered, and relaxed to both sides of each. The other methods were run only at the first site and r²SCAN's one or two highest tops, so they can miss their own highest. It's that atom's own barrier, with no field and no other defect. The charge is the whole cell's, and the barrier has no correction for its images. The film's strain energy is that of its atoms as they stand, with the guest taken away, over the untouched film. Its lasting change compares the last site with the first, each emptied and relaxed. Two of the film's atoms count as bonded up to 0.33 Å over their covalent radii's sum, unless both are Si, Ge, B or P and they share two or more N, O or C neighbours. A bond is listed as broken or made only if their distance also changes by over 0.5 Å, and a metal's contacts with metals, Si or Ge aren't listed.", "this_charge's_mean_energy_over_the_stablest_at_mid-gap_eV": {"r²SCAN": 0.0, "HSE06": 0.0}, "mean_barrier_eV": {"r²SCAN": 4.26, "r²SCAN+rVV10": 4.24, "PBEsol": 4.17, "HSE06": 4.36, "DD-PBE0": 4.59}, "methods_spread_percent_of_r²SCAN's": 10, "methods_agree_on_the_cells'_order": true, "rates": {"about": "log₁₀ of the rate a second of such a move, from each method's mean barrier, with an assumed prefactor of 10¹³ a second, no field, and the film and the charge unchanged. An error of 0.2 eV is 1.5 powers of ten at 400 °C.", "100 °C": {"r²SCAN": -44.5, "r²SCAN+rVV10": -44.3, "PBEsol": -43.3, "HSE06": -45.9, "DD-PBE0": -49.0, "r²SCAN's_slowest_and_fastest_cells": [-58.2, -32.9]}, "400 °C": {"r²SCAN": -18.9, "r²SCAN+rVV10": -18.7, "PBEsol": -18.2, "HSE06": -19.6, "DD-PBE0": -21.4, "r²SCAN's_slowest_and_fastest_cells": [-26.5, -12.5]}}, "by_cell": {"cell 1": {"search": "8 paths that a learned potential proposed, 523 pulls (204 of them drawing together atoms of the film that had lost a bond) and 21 bands met 286 sites and 57 converged saddles, in 29,509 force calls, of which the last 7,258 gained little or nothing.", "barrier_eV": {"r²SCAN": 4.09, "r²SCAN+rVV10": 4.05, "PBEsol": 4.32, "HSE06": 4.24, "DD-PBE0": 4.37}, "r²SCAN": {"lowest_site": {"film's_bonds_changed": {"broken": {"Si–O": 3, "C–H": 2}, "made": {"Si–C": 1, "Si–H": 1, "C–H": 1}}, "neighbours_Å": "O 1.92, O 1.92, O 1.94, O 2.10", "guest's_Bader_charge_e": 2.56, "cell's_moment_μB": 0, "highest_filled_level": {"over_the_film's_valence_edge_eV": 1.54, "share_on_the_guest": 0.1}, "lowest_empty_level": {"over_the_film's_valence_edge_eV": 5.37, "share_on_the_guest": 0.37}, "film's_strain_energy_eV": 15.43, "atoms_within_3.6_Å_of_the_guest_xyz": "O -1.09 0.43 1.52; O 0.13 -1.91 0.05; O -1.30 0.60 -1.30; O 1.34 1.61 -0.16; Si 2.39 0.67 1.04; Si -1.05 -0.43 2.89; O 1.35 -1.49 -2.45; Si -0.02 -2.88 1.35; O -0.78 -1.98 2.51; Si -2.08 0.02 -2.56; H -1.15 3.18 0.43; Si 1.18 3.26 -0.35"}, "highest_top": {"distance_from_the_lowest_site_Å": 1.4, "film's_bonds_changed_since_then": {"broken": {"Si–C": 1, "Si–H": 1}, "made": {"Si–O": 2}}, "neighbours_Å": "H 1.84, O 1.93, O 2.29, O 2.30, O 2.31, Si 2.40, O 2.49", "guest's_Bader_charge_e": 2.28, "cell's_moment_μB": 0, "lowest_empty_level": {"over_the_film's_valence_edge_eV": 5.11, "share_on_the_guest": 0.48}, "film's_strain_energy_eV": 13.04, "atoms_within_3.6_Å_of_the_guest_xyz": "H 1.73 0.63 0.09; O -0.10 -1.68 0.95; O -0.70 2.11 0.57; O 0.82 -1.57 -1.47; O -1.49 -0.72 -1.62; Si -1.35 1.00 1.72; O -2.42 0.41 0.41; Si -0.67 -2.14 -1.95; Si -2.86 0.13 -1.10; Si -0.69 -2.36 2.31; O 0.28 1.98 -2.77; Si 2.43 -1.62 -1.99"}, "hops": [{"top_eV": 2.81, "neighbours_at_the_top_Å": "O 1.90, O 1.98, O 2.12, O 2.26, Si 2.40, H 2.52", "next_site_eV": 1.54, "neighbours_there_Å": "O 1.90, H 1.95, O 1.97, O 2.12, O 2.17", "guest_moves_Å": 1.2, "film's_largest_move_Å": 2.6}, {"top_eV": 4.09, "neighbours_at_the_top_Å": "H 1.84, O 1.93, O 2.29, O 2.30, O 2.31, Si 2.40, O 2.49", "next_site_eV": 0.44, "neighbours_there_Å": "H 1.81, H 1.83, C 2.25, C 2.29, O 2.43, O 2.88", "guest_moves_Å": 3.3, "film's_largest_move_Å": 2.2, "lesser_sites_passed": 5}, {"top_eV": 2.67, "top_is": "the highest point of a pull or a band, as no saddle converged", "neighbours_at_the_top_Å": "H 1.80, H 1.81, C 2.16, O 2.19, O 2.87, O 2.96", "next_site_eV": 0.62, "neighbours_there_Å": "H 1.82, H 1.83, C 2.25, C 2.32, O 2.42, O 2.68", "guest_moves_Å": 1.3, "film's_largest_move_Å": 2.3, "lesser_sites_passed": 2}, {"top_eV": 3.27, "top_is": "the highest point of a pull or a band, as no saddle converged", "neighbours_at_the_top_Å": "H 1.79, C 2.21, O 2.32", "next_site_eV": 1.36, "neighbours_there_Å": "H 1.82, H 2.10, O 2.23, C 2.29, C 2.44, C 2.45, O 2.46, O 2.81", "guest_moves_Å": 5.0, "film's_largest_move_Å": 4.9, "lesser_sites_passed": 4}, {"top_eV": 3.57, "neighbours_at_the_top_Å": "H 1.91, H 1.92, H 1.94, O 2.33, C 2.33, C 2.49, O 2.78", "next_site_eV": 0.66, "neighbours_there_Å": "H 1.82, H 1.83, O 2.27, C 2.34, O 2.35, C 2.40", "guest_moves_Å": 1.5, "film's_largest_move_Å": 3.3}, {"top_eV": 4.06, "neighbours_at_the_top_Å": "H 1.77, H 1.79, C 2.15, O 2.35", "next_site_eV": 3.34, "neighbours_there_Å": "H 1.79, H 1.82, C 2.22, O 2.28, H 2.30, O 2.36, O 2.37", "guest_moves_Å": 3.4, "film's_largest_move_Å": 3.7}], "film's_bonds_changed_at_the_end": {"broken": {"Si–C": 1, "Si–H": 1, "C–H": 3}, "made": {"Si–O": 3, "C–H": 2}}, "lasting_change_in_the_film_eV": -7.51}}, "cell 2": {"search": "4 paths that a learned potential proposed, 240 pulls (81 of them drawing together atoms of the film that had lost a bond) and 11 bands met 211 sites and 29 converged saddles, in 16,085 force calls, of which the last 7,599 gained little or nothing.", "barrier_eV": {"r²SCAN": 5.27, "r²SCAN+rVV10": 5.25, "PBEsol": 4.96, "HSE06": 5.34, "DD-PBE0": 5.62}, "r²SCAN": {"lowest_site": {"film's_bonds_changed": {"broken": {"C–H": 2}}, "neighbours_Å": "H 1.82, H 1.82, C 2.21, O 2.27, C 2.27", "guest's_Bader_charge_e": 2.27, "cell's_moment_μB": 0, "highest_filled_level": {"over_the_film's_valence_edge_eV": 0.69, "share_on_the_guest": 0.1}, "lowest_empty_level": {"over_the_film's_valence_edge_eV": 4.85, "share_on_the_guest": 0.5}, "film's_strain_energy_eV": 9.64, "atoms_within_3.6_Å_of_the_guest_xyz": "H -0.78 -1.16 1.17; H 1.65 0.51 0.60; C 0.23 -1.90 -1.09; O -1.68 0.96 1.18; C -0.66 1.91 -1.03; H 0.39 -2.44 -0.14; H 0.35 2.34 -0.93; O 0.17 0.53 2.93; Si -1.83 2.41 0.28; Si -1.46 0.62 2.77; O -2.42 -1.26 -1.69; O 2.72 -0.82 -1.64; H 0.53 0.31 -3.24; Si -1.34 -2.53 -1.75; Si 1.78 -2.11 -1.99"}, "highest_top": {"distance_from_the_lowest_site_Å": 9.5, "film's_bonds_changed_since_then": {"broken": {"Si–C": 1, "C–H": 1}, "made": {"Si–H": 1, "Si–C": 1, "C–H": 1}}, "neighbours_Å": "H 1.79, C 1.97, O 2.13, O 2.62, O 2.65", "guest's_Bader_charge_e": 2.21, "cell's_moment_μB": 0, "lowest_empty_level": {"over_the_film's_valence_edge_eV": 3.43, "share_on_the_guest": 0.63}, "film's_strain_energy_eV": 12.81, "atoms_within_3.6_Å_of_the_guest_xyz": "H 0.49 -1.72 0.14; C -0.30 0.11 -1.95; O -1.92 -0.59 0.71; O -0.26 -0.12 2.60; O -0.22 2.13 1.57; Si -1.87 -0.20 2.36; H 2.40 -0.02 1.89; Si 1.27 -0.02 -2.80; O 2.14 -1.15 -2.01; Si 0.56 1.33 2.82; Si -1.81 -0.40 -2.77; C 2.31 0.94 2.43; Si -3.32 -1.25 -0.21; H -0.80 2.86 -1.97; Si -1.85 2.56 1.67"}, "hops": [{"top_eV": 4.22, "neighbours_at_the_top_Å": "H 1.79, H 1.99, C 2.21, O 2.32, O 2.52, C 2.53", "next_site_eV": 3.77, "neighbours_there_Å": "H 1.81, H 2.15, C 2.18, C 2.19, O 2.22", "guest_moves_Å": 3.0, "film's_largest_move_Å": 4.5, "lesser_sites_passed": 2}, {"top_eV": 4.76, "neighbours_at_the_top_Å": "H 1.80, H 2.01, C 2.14, C 2.22, O 2.36, O 2.53", "next_site_eV": 4.46, "neighbours_there_Å": "H 1.79, H 1.91, C 2.14, C 2.20, O 2.32, O 2.41", "guest_moves_Å": 1.7, "film's_largest_move_Å": 1.9}, {"top_eV": 4.67, "neighbours_at_the_top_Å": "H 1.79, H 1.88, C 2.16, C 2.20, O 2.28, O 2.97", "next_site_eV": 3.96, "neighbours_there_Å": "H 1.76, H 2.06, C 2.17, H 2.36, C 2.53, C 2.56, O 2.73", "guest_moves_Å": 1.8, "film's_largest_move_Å": 2.4, "lesser_sites_passed": 1}, {"top_eV": 4.5, "neighbours_at_the_top_Å": "H 1.75, C 2.18, H 2.27, C 2.31, H 2.41, O 2.41, O 2.69", "next_site_eV": 2.96, "neighbours_there_Å": "H 1.80, O 2.19, C 2.20, O 2.26, C 2.29, H 2.31", "guest_moves_Å": 2.1, "film's_largest_move_Å": 3.3, "lesser_sites_passed": 1}, {"top_eV": 3.37, "neighbours_at_the_top_Å": "H 1.79, O 2.18, C 2.26, C 2.28, O 2.31, H 2.35", "next_site_eV": 1.73, "neighbours_there_Å": "H 1.81, C 2.10, C 2.27, O 2.28, O 2.31, H 2.34", "guest_moves_Å": 0.1, "film's_largest_move_Å": 1.9}, {"top_eV": 5.27, "neighbours_at_the_top_Å": "H 1.79, C 1.97, O 2.13, O 2.62, O 2.65", "next_site_eV": 4.47, "neighbours_there_Å": "H 1.80, C 1.96, O 2.21, O 2.28, H 2.63, O 2.76, O 2.92", "guest_moves_Å": 2.7, "film's_largest_move_Å": 4.7}], "film's_bonds_changed_at_the_end": {"broken": {"Si–C": 1, "C–H": 1}, "made": {"Si–H": 1, "Si–C": 1, "C–H": 1}}, "lasting_change_in_the_film_eV": 4.04}}, "cell 3": {"search": "7 paths that a learned potential proposed, 439 pulls (157 of them drawing together atoms of the film that had lost a bond) and 18 bands met 278 sites and 51 converged saddles, in 24,451 force calls, of which the last 7,390 gained little or nothing.", "barrier_eV": {"r²SCAN": 3.4, "r²SCAN+rVV10": 3.42, "PBEsol": 3.23, "HSE06": 3.51, "DD-PBE0": 3.78}, "r²SCAN": {"lowest_site": {"film's_bonds_changed": {"broken": {"Si–O": 1, "C–H": 2}, "made": {"Si–H": 1}}, "neighbours_Å": "H 1.83, O 2.02, H 2.16, C 2.25, O 2.31, O 2.41, C 2.42", "guest's_Bader_charge_e": 2.4, "cell's_moment_μB": 0, "highest_filled_level": {"over_the_film's_valence_edge_eV": 1.14, "share_on_the_guest": 0.07}, "lowest_empty_level": {"over_the_film's_valence_edge_eV": 5.28, "share_on_the_guest": 0.44}, "film's_strain_energy_eV": 12.28, "atoms_within_3.6_Å_of_the_guest_xyz": "H -1.36 1.02 -0.67; O 1.18 0.23 1.63; H 1.87 -1.05 -0.24; C -1.18 -1.89 0.30; O -0.10 -1.15 -2.00; O -1.09 1.11 1.84; C 1.52 1.33 -1.34; H -2.08 -1.28 0.49; H 1.66 2.16 -0.63; Si 2.65 -0.04 -1.10; Si 0.32 0.95 2.75; Si -1.22 -2.35 -1.46; Si 1.01 -0.99 -3.22"}, "highest_top": {"distance_from_the_lowest_site_Å": 2.2, "film's_bonds_changed_since_then": {"broken": {"Si–H": 1}, "made": {"Si–O": 1, "C–H": 1}}, "neighbours_Å": "H 1.81, O 2.17, O 2.27, C 2.29, H 2.31, O 2.52", "guest's_Bader_charge_e": 1.74, "cell's_moment_μB": 0.0, "guest's_Hirshfeld_moment_μB": 0.13, "highest_filled_level": {"over_the_film's_valence_edge_eV": 3.86, "share_on_the_guest": 0.27}, "lowest_empty_level": {"over_the_film's_valence_edge_eV": 5.23, "share_on_the_guest": 0.44}, "film's_strain_energy_eV": 7.09, "atoms_within_3.6_Å_of_the_guest_xyz": "H -1.52 -0.89 -0.41; O -0.14 0.34 -2.13; O -0.68 -0.45 2.12; C 2.10 -0.25 -0.86; H -0.26 2.23 -0.55; O 1.39 -1.57 1.39; H 2.59 0.67 -0.49; Si 1.43 -0.18 -2.53; Si 2.44 -1.76 0.03; Si 0.69 -1.15 2.80; Si -1.26 1.56 -2.47; O -2.59 1.30 -1.57; H 1.60 2.40 1.87; Si -2.27 -0.21 2.61; C -0.45 3.02 -1.85"}, "hops": [{"top_eV": 3.4, "neighbours_at_the_top_Å": "H 1.81, O 2.17, O 2.27, C 2.29, H 2.31, O 2.52", "next_site_eV": 0.6, "neighbours_there_Å": "H 1.82, H 1.84, O 2.23, C 2.30, C 2.32", "guest_moves_Å": 4.1, "film's_largest_move_Å": 3.4, "lesser_sites_passed": 4}, {"top_eV": 3.26, "neighbours_at_the_top_Å": "H 1.86, H 1.92, C 2.10, O 2.32, C 2.32", "next_site_eV": 0.53, "neighbours_there_Å": "H 1.84, H 1.86, C 2.17, C 2.24, O 2.47", "guest_moves_Å": 2.6, "film's_largest_move_Å": 3.1, "lesser_sites_passed": 2}, {"top_eV": 3.4, "neighbours_at_the_top_Å": "H 1.85, C 2.18, O 2.18, H 2.21, H 2.22, O 3.01", "next_site_eV": 1.46, "neighbours_there_Å": "H 1.88, O 1.89, C 2.16, O 2.28, Si 2.56", "guest_moves_Å": 1.4, "film's_largest_move_Å": 3.9, "lesser_sites_passed": 1}, {"top_eV": 2.93, "neighbours_at_the_top_Å": "H 1.88, O 1.90, H 1.93, O 2.22, Si 2.54", "next_site_eV": 1.12, "neighbours_there_Å": "H 1.88, O 1.89, C 2.17, O 2.24, Si 2.56", "guest_moves_Å": 0.0, "film's_largest_move_Å": 2.8}, {"top_eV": 2.94, "neighbours_at_the_top_Å": "H 1.90, O 1.96, O 1.97, C 2.32, H 2.36, Si 2.58", "next_site_eV": 0.69, "neighbours_there_Å": "O 1.90, O 1.93, O 1.94, Si 2.64", "guest_moves_Å": 2.3, "film's_largest_move_Å": 3.1, "lesser_sites_passed": 4}, {"top_eV": 2.3, "neighbours_at_the_top_Å": "O 1.86, O 1.91, O 1.93, H 2.29", "next_site_eV": 1.95, "neighbours_there_Å": "O 1.83, O 1.92, O 1.94, O 2.67", "guest_moves_Å": 1.2, "film's_largest_move_Å": 1.4, "lesser_sites_passed": 1}], "film's_bonds_changed_at_the_end": {"broken": {"Si–H": 1, "Si–O": 3, "C–H": 2}, "made": {"Si–O": 1, "Si–Si": 1, "Si–C": 1, "Si–H": 1, "C–H": 3}}, "lasting_change_in_the_film_eV": -1.76}}}, "doubts": ["Some of these results are doubtful; see the notes after them."], "notes_on_the_results": {"doubts": ["In cell 2 the guest leaves the film damaged, so a lower way probably exists, which may be a collective one.", "In the single step over the highest top in cell 3, one of the film's atoms moves 2.4 Å, and the guest only 0.2 Å. That may be what frees the guest, or a lower chain may avoid it."]}, "run_times": ["further relaxations at one charge, in r²SCAN at the searches' cutoff, in our DFT code, 3 runs (129 atoms): 126 to 129 s each on one H100.", "a stretch of the search for hops, in r²SCAN at the searches' cutoff, in our DFT code, 7 runs (129 atoms): 482 to 2,242 s each on one H100.", "searches for saddles and their ends with a learned potential, and not DFT, 6 runs (129 atoms): 337 to 828 s each on one shared H100.", "saddles from proposed paths, in r²SCAN at the searches' cutoff, in our DFT code, 3 runs (129 atoms): 158 to 277 s each on one H100.", "bands that could complete a lower chain, in r²SCAN at the searches' cutoff, in our DFT code (129 atoms): 105 s on one H100.", "single points in r²SCAN, with the search for lower states, in our DFT code, 12 runs (128 to 129 atoms): 111 to 931 s each on 8 vCPUs (AMD EPYC 9755).", "single points in r²SCAN, then r²SCAN+rVV10, then PBEsol, with the search for lower states, in our DFT code, 8 runs (129 atoms): 179 to 629 s each on 8 vCPUs (AMD EPYC 9755).", "single points in HSE06, then DD-PBE0, with the search for lower states, in our DFT code, 7 runs (129 atoms): 28 to 65 s each on one H100.", "relaxations of the film with the guest taken out, in r²SCAN at the searches' cutoff, in our DFT code, 3 runs (128 atoms): 357 to 685 s each on 4 vCPUs (AMD EPYC 9755).", "single points in HSE06, then DD-PBE0, with the search for lower states, in our DFT code (129 atoms): 1,244 s on 16 vCPUs (Intel Xeon Platinum 8488C)."]}